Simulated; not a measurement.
{"formula": "Ca3(BO3)2", "space_group": "P-1", "property": "phonon spectrum", "method": {"name": "harmonic phonons by finite displacements in r²SCAN", "program": "Our DFT code for the forces and phonopy 4.13 for the interpolation, with our own scripts for the force constants and sums", "known_error": "In our tests of r²SCAN, 11 of 136 crystals with a measured structure had an imaginary mode, and in 7 crystals whose lowest mode was at 20i to 73i cm⁻¹, VASP's lay within 9 cm⁻¹ of it."}, "notes": ["The force constants are from frozen waves at 8 distinct wavevectors, on a superlattice that is at least 9 Å across.", "The LO–TO splitting is from Born charges and ε∞ found by perturbation theory in our DFT code with r²SCAN.", "The optical frequencies at Γ are without the shift of the longitudinal modes.", "The zone's boundary is listed only where a wave doubles the cell.", "The dispersion's lines are in the reciprocal axes of the conventional cell, and run from Γ up to the wave that doubles the primitive cell. A point with * is interpolated, which is least sure for the lowest branches, and can make a real mode imaginary. At ζ = 0 the longitudinal modes have their shift for that direction. On a superlattice under 10 Å across, a low mode with * can be off by half or more, as one was in our test of HfVGe.", "A negative frequency is an imaginary one.", "Wavevectors q are in the reciprocal axes of the conventional cell.", "The remaining notes are on the crystal's structure and ground state.", "The gap in r²SCAN is typically 20 to 30% too narrow, by our tests."], "caution": "Some of these results are doubtful; see the notes after them.", "values": {"has_imaginary_modes": true, "most_imaginary_frequency_cm-1": -55, "most_imaginary_at": "q = (1/2, 0, 0)", "highest_frequency_cm-1": 1419, "optical_frequencies_at_gamma_cm-1": [135, 165, 179, 186, 191, 203, 210, 244, 255, 260, 264, 273, 294, 298, 313, 320, 333, 388, 567, 586, 602, 619, 710, 775, 918, 926, 1159, 1171, 1290, 1303], "highest_longitudinal_frequency_at_gamma_cm-1": 1419, "frequencies_at_zone_boundary_cm-1": {"q = (1/2, 0, 0)": [-55, 139, 145, 149, 156, 172, 181, 191, 203, 219, 237, 249, 261, 265, 270, 279, 310, 314, 355, 358, 428, 568, 581, 620, 633, 738, 764, 921, 925, 1151, 1183, 1325, 1348], "q = (1/2, 1/2, 0)": [52, 137, 144, 166, 178, 189, 195, 202, 213, 222, 238, 252, 260, 264, 271, 295, 310, 318, 352, 379, 390, 579, 583, 615, 620, 712, 773, 912, 922, 1170, 1196, 1293, 1391], "q = (1/2, 1/2, 1/2)": [78, 135, 150, 163, 175, 189, 197, 202, 213, 220, 239, 253, 261, 274, 287, 290, 315, 318, 319, 376, 400, 580, 583, 614, 615, 736, 763, 912, 920, 1180, 1202, 1317, 1330], "q = (1/2, 0, 1/2)": [79, 100, 137, 147, 164, 176, 192, 194, 210, 211, 217, 226, 242, 263, 286, 302, 307, 321, 360, 371, 396, 559, 589, 624, 629, 713, 775, 919, 927, 1151, 1186, 1325, 1369], "q = (0, 1/2, 0)": [85, 128, 145, 146, 158, 165, 168, 188, 216, 222, 242, 261, 267, 273, 277, 290, 317, 320, 328, 380, 405, 584, 587, 604, 612, 738, 763, 913, 922, 1210, 1222, 1298, 1301], "q = (0, 0, 1/2)": [92, 122, 123, 133, 156, 184, 185, 191, 202, 218, 218, 237, 246, 248, 273, 277, 307, 334, 349, 381, 411, 569, 585, 612, 615, 754, 770, 922, 924, 1165, 1168, 1311, 1322], "q = (0, 1/2, 1/2)": [94, 94, 125, 128, 156, 175, 179, 196, 201, 205, 238, 248, 270, 279, 282, 286, 300, 339, 345, 390, 405, 579, 589, 603, 616, 712, 774, 911, 926, 1173, 1258, 1290, 1317]}, "dispersion_cm-1": {"(ζ, 0, 0)": {"ζ = 0": [0, 0, 0, 136, 165, 179, 191, 191, 210, 210, 244, 255, 260, 267, 294, 298, 313, 317, 333, 377, 437, 568, 586, 602, 619, 731, 775, 919, 926, 1159, 1175, 1303, 1350], "ζ = 1/4*": [29, 86, 115, 140, 167, 171, 181, 194, 203, 213, 231, 239, 262, 269, 287, 299, 303, 323, 339, 370, 433, 570, 582, 612, 626, 734, 769, 920, 925, 1154, 1180, 1313, 1351], "ζ = 1/2": [-55, 139, 145, 149, 156, 172, 181, 191, 203, 219, 237, 249, 261, 265, 270, 279, 310, 314, 355, 358, 428, 568, 581, 620, 633, 738, 764, 921, 925, 1151, 1183, 1325, 1348]}, "(0, ζ, 0)": {"ζ = 0": [0, 0, 0, 152, 165, 179, 191, 201, 210, 217, 250, 255, 260, 265, 293, 294, 304, 313, 333, 373, 414, 568, 586, 602, 619, 729, 775, 921, 926, 1159, 1251, 1298, 1303], "ζ = 1/4*": [60, 90, 105, 143, 165, 177, 187, 195, 204, 224, 240, 261, 266, 269, 290, 291, 301, 302, 336, 392, 401, 575, 586, 604, 616, 733, 770, 917, 923, 1176, 1246, 1296, 1304], "ζ = 1/2": [85, 128, 145, 146, 158, 165, 168, 188, 216, 222, 242, 261, 267, 273, 277, 290, 317, 320, 328, 380, 405, 584, 587, 604, 612, 738, 763, 913, 922, 1210, 1222, 1298, 1301]}, "(0, 0, ζ)": {"ζ = 0": [0, 0, 0, 137, 165, 179, 189, 191, 210, 242, 254, 255, 260, 264, 288, 294, 298, 313, 333, 362, 424, 568, 586, 602, 622, 752, 775, 918, 926, 1159, 1173, 1303, 1326], "ζ = 1/4*": [53, 69, 103, 142, 153, 167, 183, 200, 205, 234, 237, 246, 259, 264, 272, 281, 301, 327, 348, 366, 419, 568, 586, 605, 620, 753, 773, 920, 925, 1161, 1171, 1307, 1325], "ζ = 1/2": [92, 122, 123, 133, 156, 184, 185, 191, 202, 218, 218, 237, 246, 248, 273, 277, 307, 334, 349, 381, 411, 569, 585, 612, 615, 754, 770, 922, 924, 1165, 1168, 1311, 1322]}}, "density_of_states": {"bin_width_cm-1": 100, "percent_of_modes": [4, 20, 26, 12, 2, 6, 6, 6, 0, 6, 0, 5, 2, 5, 0], "percent_imaginary": 0.1}, "mean_frequency_cm-1": null, "zero_point_energy_meV_per_atom": null, "vibrational_entropy_J_per_K_mol_atoms": null, "isochoric_heat_capacity_J_per_K_mol_atoms": null}, "structure": {"cell": {"a": 4.981, "b": 5.34, "c": 6.057, "alpha": 112.2, "beta": 93.64, "gamma": 116.71}, "sites": [["Ca", "1a", 0, 0, 0], ["Ca", "2i", 0.2618, 0.4307, 0.6716], ["B", "2i", 0.3293, 0.7713, 0.2524], ["O", "2i", 0.2061, 0.9653, 0.3248], ["O", "2i", 0.2073, 0.5139, 0.3063], ["O", "2i", 0.4598, 0.1948, 0.8827]], "relaxed_in": "r²SCAN", "starting_structure": "a calculated one from the Alexandria database"}, "ground_state": {"method": "r²SCAN", "program": "our DFT code", "energy_above_hull_meV_per_atom": 59, "magnetic_order": "none"}, "notes_on_the_results": {"notes": ["There are imaginary modes at 1 of the 8 wavevectors that were calculated. The lowest calculated mode is 55i cm⁻¹ at q = (1/2, 0, 0). It has 61% of its kinetic energy on Ca and 35% on O. So the crystal would distort at 0 K, unless zero-point motion prevents it. Heat can make such a structure stable, which harmonic phonons can't show.", "The sums over the modes don't count as values, since they need every mode to be real. With every imaginary mode, which is 0.1% of all, taken as a real one of the same size, the sums over the zone give a mean frequency of 475 cm⁻¹, a zero-point energy of 88.4 meV per atom, and at 298 K an entropy of 17.2 and a heat capacity of 16.9 J/(K·mol of atoms). The lowest gap in the spectrum runs from 464 to 559 cm⁻¹.", "The remaining notes are on the crystal's structure and ground state.", "The crystal lies 59 meV per atom above another structure of this formula, a measured one (COD 9007607) in space group R-3c."]}, "run_times": {"this_property": ["Our DFT code, r²SCAN single point, 163 runs: from 11 s (11 atoms, 96 k-points) to 35 s (22 atoms, 48 k-points) on 4 vCPUs (Intel Xeon), summing to 65 min.", "Our DFT code, r²SCAN DFPT permittivity and Born charges with their ground state (11 atoms, 80 k-points, further k-points of its own for the field's response): 11 s on 16 vCPUs (Intel Xeon).", "phonopy, phonon spectrum and thermal properties from given force constants (11 atoms): 8 s on 4 vCPUs (AMD EPYC).", "phonopy, phonon density of states from given force constants (11 atoms): 5 s on 4 vCPUs (AMD EPYC).", "phonopy, phonon dispersion from given force constants (11 atoms): 2 s on 4 vCPUs (AMD EPYC).", "Together these used 4.4 vCPU-hours."]}}